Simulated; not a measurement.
{"material": "amorphous Al₀.₈Nd₀.₂O₁.₅ on 4H-SiC", "family": "amorphous insulators on GaN and silicon carbide", "design": {"channel": "4H-SiC", "host": "Al", "guest": "Nd", "share": 0.2, "nitrogen": 0}, "what": "one periodic stack of amorphous Al₀.₈Nd₀.₂O₁.₅ and 4H-SiC(0001), with two interfaces", "formula": "Al35Nd9C120H24O78Si120", "method": "Quenched from the melt with the learned potential PET-MAD, and partly relaxed in r²SCAN (our DFT code) with the channel's inner planes held. The barriers use this stack's line-up, HSE06 edges for the channel, and dielectric-dependent PBE0 edges for the vibrating glass. The channel is two mirrored halves, whose backs are capped with hydrogen and face each other across a gap.", "check_against_measurements": {"summary": "Barriers for holes were compared with 18 photoemission values from three groups, mostly of simple oxides on GaN. A change of insulator within one group's values was 0.63 eV off, against 1.03 eV for predicting no change, but among the metal oxides alone it was hardly better than predicting no change. Barriers for electrons failed the same check (1.6 eV off, no better than no change), and oxynitrides, the interface's own dipole and the other properties are unchecked.", "properties": {"barrier for holes": {"bar": "missed, with an error in a change of 0.63 eV, where 0.5 was allowed and predicting no change gives 1.03", "least_change_taken_as_resolved": "0.65 eV"}}, "failed": {"barrier for electrons": "an error in a change of 1.63 eV, against a bar of 0.50 and 1.60 for predicting no change"}}, "known_limit": "Against 12 measured cases on GaN and SiC, ten of this method's conduction edges were within about 0.8 eV, as often high as low. MgO's was about 3 eV too low, and that of an oxide of Al and Ti 1.5 eV too high. So a change in the barrier for electrons between insulators was no better than predicting none. Where our DFT code holds a lanthanide's 4f shell in the core, it uses pslibrary's PAW files with an added f projector. That projector was set by agreement with VASP, so a repeat in VASP isn't wholly independent.", "caveats": ["The learned potential treated Nd as La. DFT has Nd with its 4f shell in the core, so the edges leave out any 4f levels.", "By our own rule, a cell is partly crystallised if its cations' strongest Bragg peak is over half a perfect crystal's. Glassy ones have 0.15 to 0.4 of it, and some lie between.", "The hybrid's gaps of these glasses can miss those of real films by about 2 eV either way. Silica's is 9.9 eV against a measured 8.9 (Afanas'ev and Stesmans, 2000), and MgO's barriers on GaN are 2.3 eV for holes and 0.1 for electrons, against a measured 1.2 and 2.8 (Supardan and colleagues, 2019)."], "against_photoemission": "This very pair wasn't compared. In the check's Al₂O₃ on 4H-SiC, the insulator's conduction edge over the channel's valence edge is 0.82 eV below one group's measured value, and the barrier for holes is 0.71 eV above one group's measured value. This design may miss by another amount.", "quench_ps": 13.8, "partly_crystallised": false, "strongest_bragg_peak_of_the_cations": 0.202, "barriers_ev": {"electrons": 0.969, "holes": 2.612}, "r2scan_gap_at_one_k_point_ev": 2.324, "largest_force_left_ev_angstrom": 0.129, "structure_from_learned_potential": {"lattice_angstrom": [[9.228, 5.328, 0.0], [-9.228, 5.328, 0.0], [0.0, 0.0, 45.924]], "sites_fractional": [["Si", 0.9976, 0.5039, 0.5975], ["Si", 0.1678, 0.8366, 0.5983], ["Si", 0.9998, 0.0031, 0.5969], ["Si", 0.1662, 0.334, 0.5962], ["Si", 0.3282, 0.6624, 0.5985], ["Si", 0.3339, 0.17, 0.5963], ["Si", 0.4941, 0.5008, 0.5977], ["Si", 0.664, 0.8357, 0.5959], ["Si", 0.4946, 0.0006, 0.5946], ["Si", 0.6644, 0.3342, 0.5956], ["Si", 0.8305, 0.6675, 0.5956], ["Si", 0.8318, 0.1669, 0.5952], ["C", 0.1654, 0.6688, 0.5843], ["C", 0.3305, 0.001, 0.5823], ["C", 0.166, 0.1683, 0.5828], ["C", 0.3297, 0.4996, 0.5827], ["C", 0.4951, 0.8322, 0.5835], ["C", 0.499, 0.3368, 0.583], ["C", 0.6632, 0.668, 0.5836], ["C", 0.8321, 0.0005, 0.5823], ["C", 0.6646, 0.1659, 0.5826], ["C", 0.8321, 0.5017, 0.582], ["C", 0.0, 0.8354, 0.5843], ["C", 0.9987, 0.3354, 0.5838], ["Si", 0.1665, 0.6672, 0.5426], ["Si", 0.3325, 0.9997, 0.5416], ["Si", 0.1667, 0.1671, 0.5419], ["Si", 0.3326, 0.4997, 0.5419], ["Si", 0.4986, 0.8325, 0.542], ["Si", 0.4996, 0.3343, 0.542], ["Si", 0.6657, 0.6666, 0.5421], ["Si", 0.8332, 0.9999, 0.5415], ["Si", 0.6664, 0.1665, 0.5414], ["Si", 0.8334, 0.5005, 0.5416], ["Si", 0.0005, 0.8338, 0.5423], ["Si", 1.0, 0.334, 0.542], ["C", 0.1667, 0.5, 0.5283], ["C", 0.3333, 0.8333, 0.5283], ["C", 0.1667, 1.0, 0.5283], ["C", 0.3333, 0.3333, 0.5283], ["C", 0.5, 0.6667, 0.5283], ["C", 0.5, 0.1667, 0.5283], ["C", 0.6667, 0.5, 0.5283], ["C", 0.8333, 0.8333, 0.5283], ["C", 0.6667, 1.0, 0.5283], ["C", 0.8333, 0.3333, 0.5283], ["C", 0.0, 0.6667, 0.5283], ["C", 0.0, 0.1667, 0.5283], ["Si", 0.1667, 0.5, 0.4871], ["Si", 0.3333, 0.8333, 0.4871], ["Si", 0.1667, 1.0, 0.4871], ["Si", 0.3333, 0.3333, 0.4871], ["Si", 0.5, 0.6667, 0.4871], ["Si", 0.5, 0.1667, 0.4871], ["Si", 0.6667, 0.5, 0.4871], ["Si", 0.8333, 0.8333, 0.4871], ["Si", 0.6667, 1.0, 0.4871], ["Si", 0.8333, 0.3333, 0.4871], ["Si", 0.0, 0.6667, 0.4871], ["Si", 0.0, 0.1667, 0.4871], ["C", 0.1667, 0.6667, 0.4733], ["C", 0.3333, 0.0, 0.4733], ["C", 0.1667, 0.1667, 0.4733], ["C", 0.3333, 0.5, 0.4733], ["C", 0.5, 0.8333, 0.4733], ["C", 0.5, 0.3333, 0.4733], ["C", 0.6667, 0.6667, 0.4733], ["C", 0.8333, 0.0, 0.4733], ["C", 0.6667, 0.1667, 0.4733], ["C", 0.8333, 0.5, 0.4733], ["C", 0.0, 0.8333, 0.4733], ["C", 0.0, 0.3333, 0.4733], ["Si", 0.1667, 0.6667, 0.4322], ["Si", 0.3333, 0.0, 0.4322], ["Si", 0.1667, 0.1667, 0.4322], ["Si", 0.3333, 0.5, 0.4322], ["Si", 0.5, 0.8333, 0.4322], ["Si", 0.5, 0.3333, 0.4322], ["Si", 0.6667, 0.6667, 0.4322], ["Si", 0.8333, 0.0, 0.4322], ["Si", 0.6667, 0.1667, 0.4322], ["Si", 0.8333, 0.5, 0.4322], ["Si", 0.0, 0.8333, 0.4322], ["Si", 0.0, 0.3333, 0.4322], ["C", 1.0, 0.5, 0.4187], ["C", 0.1667, 0.8333, 0.4187], ["C", 0.0, 0.0, 0.4187], ["C", 0.1667, 0.3333, 0.4187], ["C", 0.3333, 0.6667, 0.4187], ["C", 0.3333, 0.1667, 0.4187], ["C", 0.5, 0.5, 0.4187], ["C", 0.6667, 0.8333, 0.4187], ["C", 0.5, 1.0, 0.4187], ["C", 0.6667, 0.3333, 0.4187], ["C", 0.8333, 0.6667, 0.4187], ["C", 0.8333, 0.1667, 0.4187], ["Si", 1.0, 0.5, 0.3774], ["Si", 0.1667, 0.8333, 0.3774], ["Si", 0.0, 0.0, 0.3774], ["Si", 0.1667, 0.3333, 0.3774], ["Si", 0.3333, 0.6667, 0.3774], ["Si", 0.3333, 0.1667, 0.3774], ["Si", 0.5, 0.5, 0.3774], ["Si", 0.6667, 0.8333, 0.3774], ["Si", 0.5, 1.0, 0.3774], ["Si", 0.6667, 0.3333, 0.3774], ["Si", 0.8333, 0.6667, 0.3774], ["Si", 0.8333, 0.1667, 0.3774], ["C", 0.1667, 0.6667, 0.3637], ["C", 0.3333, 0.0, 0.3637], ["C", 0.1667, 0.1667, 0.3637], ["C", 0.3333, 0.5, 0.3637], ["C", 0.5, 0.8333, 0.3637], ["C", 0.5, 0.3333, 0.3637], ["C", 0.6667, 0.6667, 0.3637], ["C", 0.8333, 0.0, 0.3637], ["C", 0.6667, 0.1667, 0.3637], ["C", 0.8333, 0.5, 0.3637], ["C", 0.0, 0.8333, 0.3637], ["C", 0.0, 0.3333, 0.3637], ["H", 0.1667, 0.6667, 0.3404], ["H", 0.3333, 0.0, 0.3404], ["H", 0.1667, 0.1667, 0.3404], ["H", 0.3333, 0.5, 0.3404], ["H", 0.5, 0.8333, 0.3404], ["H", 0.5, 0.3333, 0.3404], ["H", 0.6667, 0.6667, 0.3404], ["H", 0.8333, 0.0, 0.3404], ["H", 0.6667, 0.1667, 0.3404], ["H", 0.8333, 0.5, 0.3404], ["H", 0.0, 0.8333, 0.3404], ["H", 0.0, 0.3333, 0.3404], ["Si", 0.0044, 0.5033, 0.9998], ["Si", 0.1664, 0.8312, 0.0009], ["Si", 0.0021, 0.9975, 0.0021], ["Si", 0.1717, 0.33, 0.9992], ["Si", 0.3335, 0.6653, 0.9999], ["Si", 0.3351, 0.1643, 0.9996], ["Si", 0.5058, 0.5088, 0.9972], ["Si", 0.6731, 0.8371, 1.0], ["Si", 0.4989, 0.9994, 0.9996], ["Si", 0.6774, 0.3286, 0.9955], ["Si", 0.834, 0.6681, 0.9997], ["Si", 0.8415, 0.1657, 0.0013], ["C", 0.1689, 0.6678, 0.0142], ["C", 0.3332, 0.9991, 0.0142], ["C", 0.1695, 0.1641, 0.0142], ["C", 0.336, 0.4988, 0.0129], ["C", 0.5033, 0.8337, 0.0127], ["C", 0.5066, 0.3348, 0.0092], ["C", 0.6695, 0.6693, 0.0137], ["C", 0.8378, 0.9998, 0.0147], ["C", 0.6709, 0.1647, 0.0128], ["C", 0.8337, 0.499, 0.0122], ["C", 0.0009, 0.8314, 0.0143], ["C", 0.0056, 0.3354, 0.0131], ["Si", 0.1669, 0.6668, 0.055], ["Si", 0.3331, 0.9999, 0.055], ["Si", 0.1674, 0.1664, 0.0551], ["Si", 0.334, 0.4997, 0.0542], ["Si", 0.5006, 0.8334, 0.0544], ["Si", 0.5019, 0.3341, 0.0532], ["Si", 0.6667, 0.6668, 0.0546], ["Si", 0.8337, 0.9997, 0.0555], ["Si", 0.6673, 0.1668, 0.0543], ["Si", 0.8325, 0.4992, 0.054], ["Si", 0.0001, 0.8328, 0.0553], ["Si", 0.0013, 0.3342, 0.0546], ["C", 0.1667, 0.5, 0.0684], ["C", 0.3333, 0.8333, 0.0684], ["C", 0.1667, 1.0, 0.0684], ["C", 0.3333, 0.3333, 0.0684], ["C", 0.5, 0.6667, 0.0684], ["C", 0.5, 0.1667, 0.0684], ["C", 0.6667, 0.5, 0.0684], ["C", 0.8333, 0.8333, 0.0684], ["C", 0.6667, 1.0, 0.0684], ["C", 0.8333, 0.3333, 0.0684], ["C", 0.0, 0.6667, 0.0684], ["C", 0.0, 0.1667, 0.0684], ["Si", 0.1667, 0.5, 0.1097], ["Si", 0.3333, 0.8333, 0.1097], ["Si", 0.1667, 1.0, 0.1097], ["Si", 0.3333, 0.3333, 0.1097], ["Si", 0.5, 0.6667, 0.1097], ["Si", 0.5, 0.1667, 0.1097], ["Si", 0.6667, 0.5, 0.1097], ["Si", 0.8333, 0.8333, 0.1097], ["Si", 0.6667, 1.0, 0.1097], ["Si", 0.8333, 0.3333, 0.1097], ["Si", 0.0, 0.6667, 0.1097], ["Si", 0.0, 0.1667, 0.1097], ["C", 0.1667, 0.6667, 0.1234], ["C", 0.3333, 0.0, 0.1234], ["C", 0.1667, 0.1667, 0.1234], ["C", 0.3333, 0.5, 0.1234], ["C", 0.5, 0.8333, 0.1234], ["C", 0.5, 0.3333, 0.1234], ["C", 0.6667, 0.6667, 0.1234], ["C", 0.8333, 0.0, 0.1234], ["C", 0.6667, 0.1667, 0.1234], ["C", 0.8333, 0.5, 0.1234], ["C", 0.0, 0.8333, 0.1234], ["C", 0.0, 0.3333, 0.1234], ["Si", 0.1667, 0.6667, 0.1645], ["Si", 0.3333, 0.0, 0.1645], ["Si", 0.1667, 0.1667, 0.1645], ["Si", 0.3333, 0.5, 0.1645], ["Si", 0.5, 0.8333, 0.1645], ["Si", 0.5, 0.3333, 0.1645], ["Si", 0.6667, 0.6667, 0.1645], ["Si", 0.8333, 0.0, 0.1645], ["Si", 0.6667, 0.1667, 0.1645], ["Si", 0.8333, 0.5, 0.1645], ["Si", 0.0, 0.8333, 0.1645], ["Si", 0.0, 0.3333, 0.1645], ["C", 1.0, 0.5, 0.1781], ["C", 0.1667, 0.8333, 0.1781], ["C", 0.0, 0.0, 0.1781], ["C", 0.1667, 0.3333, 0.1781], ["C", 0.3333, 0.6667, 0.1781], ["C", 0.3333, 0.1667, 0.1781], ["C", 0.5, 0.5, 0.1781], ["C", 0.6667, 0.8333, 0.1781], ["C", 0.5, 1.0, 0.1781], ["C", 0.6667, 0.3333, 0.1781], ["C", 0.8333, 0.6667, 0.1781], ["C", 0.8333, 0.1667, 0.1781], ["Si", 1.0, 0.5, 0.2193], ["Si", 0.1667, 0.8333, 0.2193], ["Si", 0.0, 0.0, 0.2193], ["Si", 0.1667, 0.3333, 0.2193], ["Si", 0.3333, 0.6667, 0.2193], ["Si", 0.3333, 0.1667, 0.2193], ["Si", 0.5, 0.5, 0.2193], ["Si", 0.6667, 0.8333, 0.2193], ["Si", 0.5, 1.0, 0.2193], ["Si", 0.6667, 0.3333, 0.2193], ["Si", 0.8333, 0.6667, 0.2193], ["Si", 0.8333, 0.1667, 0.2193], ["C", 0.1667, 0.6667, 0.233], ["C", 0.3333, 0.0, 0.233], ["C", 0.1667, 0.1667, 0.233], ["C", 0.3333, 0.5, 0.233], ["C", 0.5, 0.8333, 0.233], ["C", 0.5, 0.3333, 0.233], ["C", 0.6667, 0.6667, 0.233], ["C", 0.8333, 0.0, 0.233], ["C", 0.6667, 0.1667, 0.233], ["C", 0.8333, 0.5, 0.233], ["C", 0.0, 0.8333, 0.233], ["C", 0.0, 0.3333, 0.233], ["H", 0.1667, 0.6667, 0.2563], ["H", 0.3333, 0.0, 0.2563], ["H", 0.1667, 0.1667, 0.2563], ["H", 0.3333, 0.5, 0.2563], ["H", 0.5, 0.8333, 0.2563], ["H", 0.5, 0.3333, 0.2563], ["H", 0.6667, 0.6667, 0.2563], ["H", 0.8333, 0.0, 0.2563], ["H", 0.6667, 0.1667, 0.2563], ["H", 0.8333, 0.5, 0.2563], ["H", 0.0, 0.8333, 0.2563], ["H", 0.0, 0.3333, 0.2563], ["O", 0.1889, 0.858, 0.6342], ["Nd", 0.0499, 0.7706, 0.6868], ["O", 0.5228, 0.549, 0.9626], ["O", 0.2737, 0.2522, 0.7103], ["O", 0.8581, 0.1545, 0.9654], ["O", 0.022, 0.3114, 0.7415], ["Al", 0.6111, 0.2735, 0.7658], ["O", 0.1844, 0.6221, 0.9114], ["O", 0.2644, 0.5871, 0.8326], ["O", 0.9997, 0.9944, 0.9643], ["Al", 0.6484, 0.6958, 0.9399], ["O", 0.6876, 0.4007, 0.7965], ["Al", 0.2578, 0.4157, 0.8399], ["O", 0.8561, 0.7715, 0.8098], ["O", 0.3597, 0.047, 0.8559], ["Al", 0.3721, 0.9739, 0.8226], ["Al", 0.0391, 0.4248, 0.71], ["O", 0.4958, 0.0071, 0.6318], ["Al", 0.0976, 0.3367, 0.9049], ["Al", 0.1496, 0.4352, 0.7698], ["Al", 0.8981, 0.6856, 0.8382], ["O", 0.453, 0.1724, 0.7417], ["O", 0.9559, 0.558, 0.8258], ["O", 0.3197, 0.641, 0.6335], ["O", 0.7683, 0.9665, 0.8331], ["O", 0.982, 0.5092, 0.633], ["O", 0.194, 0.3562, 0.799], ["O", 0.0845, 0.6056, 0.7179], ["O", 0.9546, 0.1416, 0.6851], ["Al", 0.1451, 0.6314, 0.8156], ["O", 0.1592, 0.9787, 0.9218], ["O", 0.1566, 0.8369, 0.9643], ["O", 0.3405, 0.1625, 0.6313], ["O", 0.2908, 0.453, 0.9152], ["Nd", 0.549, 0.8989, 0.7619], ["O", 0.6021, 0.7384, 0.7813], ["Al", 0.0138, 0.5454, 0.9287], ["Al", 0.827, 0.3714, 0.8133], ["Al", 0.8478, 0.0053, 0.9399], ["O", 0.5566, 0.2792, 0.6875], ["O", 0.3123, 0.1402, 0.963], ["O", 0.2926, 0.8778, 0.7538], ["Al", 0.6517, 0.0042, 0.6462], ["O", 0.4758, 0.0044, 0.965], ["Al", 0.7955, 0.1283, 0.7], ["O", 0.7186, 0.2288, 0.8383], ["O", 0.9061, 0.0509, 0.7785], ["O", 0.8229, 0.6544, 0.6315], ["Al", 0.5507, 0.9239, 0.9081], ["Al", 0.0027, 0.1691, 0.6492], ["O", 0.811, 0.5413, 0.6813], ["Al", 0.8962, 0.9596, 0.811], ["Nd", 0.158, 0.102, 0.8725], ["Al", 0.9929, 0.8235, 0.9421], ["O", 0.7062, 0.424, 0.7402], ["O", 0.68, 0.1547, 0.7683], ["Al", 0.321, 0.984, 0.945], ["O", 0.3977, 0.2827, 0.8914], ["Al", 0.8624, 0.1866, 0.7659], ["O", 0.7062, 0.311, 0.9602], ["O", 0.8468, 0.3172, 0.6996], ["Al", 0.3403, 0.0204, 0.6495], ["Nd", 0.5331, 0.3111, 0.8496], ["O", 0.9919, 0.7622, 0.7471], ["Al", 0.446, 0.4639, 0.897], ["Al", 0.3179, 0.0476, 0.765], ["Al", 0.7925, 0.2341, 0.9399], ["Nd", 0.0182, 0.0519, 0.7299], ["Al", 0.3075, 0.4329, 0.7118], ["O", 0.4183, 0.1124, 0.7969], ["O", 0.4767, 0.508, 0.6328], ["O", 0.0695, 0.0531, 0.8247], ["Nd", 0.7587, 0.6409, 0.7667], ["O", 0.9429, 0.3596, 0.9164], ["O", 0.7251, 0.0613, 0.9203], ["O", 0.5593, 0.9228, 0.8697], ["O", 0.1755, 0.3015, 0.9645], ["Nd", 0.2076, 0.8124, 0.8811], ["O", 0.1891, 0.1018, 0.7687], ["Al", 0.1955, 0.1906, 0.802], ["O", 0.1599, 0.3289, 0.6331], ["O", 0.1448, 0.6018, 0.7776], ["O", 0.6771, 0.3385, 0.6305], ["O", 0.514, 0.7463, 0.9192], ["O", 0.3179, 0.2782, 0.8315], ["O", 0.2064, 0.8113, 0.8241], ["O", 0.8288, 0.1513, 0.632], ["O", 0.9363, 0.3348, 0.7911], ["O", 0.6418, 0.9998, 0.6826], ["O", 0.7007, 0.8552, 0.9639], ["O", 0.3916, 0.9362, 0.914], ["Nd", 0.5473, 0.7286, 0.8338], ["O", 0.9547, 0.6658, 0.9158], ["Al", 0.1267, 0.7112, 0.7507], ["O", 0.9827, 0.8071, 0.8676], ["Al", 0.1597, 0.1464, 0.9459], ["O", 0.4416, 0.547, 0.6859], ["O", 0.5137, 0.9335, 0.8144], ["O", 0.3203, 0.663, 0.9653], ["O", 0.6608, 0.8524, 0.632], ["O", 0.8396, 0.8391, 0.9198], ["Al", 0.7207, 0.3836, 0.7038], ["Al", 0.8187, 0.4924, 0.6452], ["Al", 0.3949, 0.1855, 0.7054], ["O", 0.2916, 0.0124, 0.6863], ["O", 0.0068, 0.5103, 0.9649], ["O", 0.2972, 0.507, 0.7444], ["O", 0.8406, 0.693, 0.9644], ["O", 0.744, 0.5761, 0.8593], ["O", 0.8891, 0.8383, 0.6961], ["Al", 0.3323, 0.6238, 0.9302], ["O", 0.7855, 0.0509, 0.7336], ["O", 0.6319, 0.5821, 0.9088], ["Nd", 0.6744, 0.6908, 0.6698], ["O", 0.1748, 0.4361, 0.686], ["Al", 0.3124, 0.4976, 0.6548], ["Al", 0.8177, 0.6832, 0.8932], ["Al", 0.6604, 0.0433, 0.8412], ["O", 0.9996, 0.0206, 0.6321], ["O", 0.0388, 0.1534, 0.918], ["O", 0.436, 0.516, 0.86], ["O", 0.1255, 0.3164, 0.8675]]}, "structure_after_r2scan": {"lattice_angstrom": [[9.228, 5.328, 0.0], [-9.228, 5.328, 0.0], [0.0, 0.0, 45.924]], "sites_fractional": [["Si", 0.9972, 0.5029, 0.5979], ["Si", 0.1661, 0.8348, 0.5988], ["Si", 0.999, 0.0027, 0.5973], ["Si", 0.1656, 0.3329, 0.5966], ["Si", 0.3279, 0.6616, 0.599], ["Si", 0.3326, 0.1681, 0.597], ["Si", 0.4936, 0.4996, 0.598], ["Si", 0.6635, 0.8347, 0.5962], ["Si", 0.4935, 0.9993, 0.5951], ["Si", 0.6632, 0.333, 0.596], ["Si", 0.8299, 0.667, 0.5959], ["Si", 0.8308, 0.1658, 0.5956], ["C", 0.1651, 0.6679, 0.5847], ["C", 0.3294, 0.9995, 0.5828], ["C", 0.1657, 0.1675, 0.5831], ["C", 0.3293, 0.4989, 0.5831], ["C", 0.4948, 0.8314, 0.5839], ["C", 0.4978, 0.3352, 0.5834], ["C", 0.6628, 0.6672, 0.5838], ["C", 0.8313, 0.9997, 0.5826], ["C", 0.6636, 0.1651, 0.583], ["C", 0.8314, 0.501, 0.5824], ["C", 0.9991, 0.8346, 0.5846], ["C", 0.9979, 0.3345, 0.5842], ["Si", 0.1665, 0.667, 0.5428], ["Si", 0.3323, 0.9994, 0.5418], ["Si", 0.1668, 0.167, 0.5421], ["Si", 0.3324, 0.4995, 0.5421], ["Si", 0.4984, 0.8323, 0.5422], ["Si", 0.4994, 0.334, 0.5422], ["Si", 0.6657, 0.6665, 0.5422], ["Si", 0.8331, 0.9997, 0.5417], ["Si", 0.6662, 0.1662, 0.5417], ["Si", 0.8332, 0.5003, 0.5418], ["Si", 0.0004, 0.8337, 0.5425], ["Si", 0.9998, 0.3338, 0.5422], ["C", 0.1667, 0.5, 0.5283], ["C", 0.3333, 0.8333, 0.5283], ["C", 0.1667, 1.0, 0.5283], ["C", 0.3333, 0.3333, 0.5283], ["C", 0.5, 0.6667, 0.5283], ["C", 0.5, 0.1667, 0.5283], ["C", 0.6667, 0.5, 0.5283], ["C", 0.8333, 0.8333, 0.5283], ["C", 0.6667, 1.0, 0.5283], ["C", 0.8333, 0.3333, 0.5283], ["C", 0.0, 0.6667, 0.5283], ["C", 0.0, 0.1667, 0.5283], ["Si", 0.1667, 0.5, 0.4871], ["Si", 0.3333, 0.8333, 0.4871], ["Si", 0.1667, 1.0, 0.4871], ["Si", 0.3333, 0.3333, 0.4871], ["Si", 0.5, 0.6667, 0.4871], ["Si", 0.5, 0.1667, 0.4871], ["Si", 0.6667, 0.5, 0.4871], ["Si", 0.8333, 0.8333, 0.4871], ["Si", 0.6667, 1.0, 0.4871], ["Si", 0.8333, 0.3333, 0.4871], ["Si", 0.0, 0.6667, 0.4871], ["Si", 0.0, 0.1667, 0.4871], ["C", 0.1667, 0.6667, 0.4733], ["C", 0.3333, 0.0, 0.4733], ["C", 0.1667, 0.1667, 0.4733], ["C", 0.3333, 0.5, 0.4733], ["C", 0.5, 0.8333, 0.4733], ["C", 0.5, 0.3333, 0.4733], ["C", 0.6667, 0.6667, 0.4733], ["C", 0.8333, 0.0, 0.4733], ["C", 0.6667, 0.1667, 0.4733], ["C", 0.8333, 0.5, 0.4733], ["C", 0.0, 0.8333, 0.4733], ["C", 0.0, 0.3333, 0.4733], ["Si", 0.1667, 0.6667, 0.4322], ["Si", 0.3333, 0.0, 0.4322], ["Si", 0.1667, 0.1667, 0.4322], ["Si", 0.3333, 0.5, 0.4322], ["Si", 0.5, 0.8333, 0.4322], ["Si", 0.5, 0.3333, 0.4322], ["Si", 0.6667, 0.6667, 0.4322], ["Si", 0.8333, 0.0, 0.4322], ["Si", 0.6667, 0.1667, 0.4322], ["Si", 0.8333, 0.5, 0.4322], ["Si", 0.0, 0.8333, 0.4322], ["Si", 0.0, 0.3333, 0.4322], ["C", 1.0, 0.5, 0.4187], ["C", 0.1667, 0.8333, 0.4187], ["C", 0.0, 0.0, 0.4187], ["C", 0.1667, 0.3333, 0.4187], ["C", 0.3333, 0.6667, 0.4187], ["C", 0.3333, 0.1667, 0.4187], ["C", 0.5, 0.5, 0.4187], ["C", 0.6667, 0.8333, 0.4187], ["C", 0.5, 1.0, 0.4187], ["C", 0.6667, 0.3333, 0.4187], ["C", 0.8333, 0.6667, 0.4187], ["C", 0.8333, 0.1667, 0.4187], ["Si", 1.0, 0.5, 0.3774], ["Si", 0.1667, 0.8333, 0.3774], ["Si", 0.0, 0.0, 0.3774], ["Si", 0.1667, 0.3333, 0.3774], ["Si", 0.3333, 0.6667, 0.3774], ["Si", 0.3333, 0.1667, 0.3774], ["Si", 0.5, 0.5, 0.3774], ["Si", 0.6667, 0.8333, 0.3774], ["Si", 0.5, 1.0, 0.3774], ["Si", 0.6667, 0.3333, 0.3774], ["Si", 0.8333, 0.6667, 0.3774], ["Si", 0.8333, 0.1667, 0.3774], ["C", 0.1667, 0.6667, 0.3637], ["C", 0.3333, 0.0, 0.3637], ["C", 0.1667, 0.1667, 0.3637], ["C", 0.3333, 0.5, 0.3637], ["C", 0.5, 0.8333, 0.3637], ["C", 0.5, 0.3333, 0.3637], ["C", 0.6667, 0.6667, 0.3637], ["C", 0.8333, 0.0, 0.3637], ["C", 0.6667, 0.1667, 0.3637], ["C", 0.8333, 0.5, 0.3637], ["C", 0.0, 0.8333, 0.3637], ["C", 0.0, 0.3333, 0.3637], ["H", 0.1667, 0.6667, 0.3404], ["H", 0.3333, 0.0, 0.3404], ["H", 0.1667, 0.1667, 0.3404], ["H", 0.3333, 0.5, 0.3404], ["H", 0.5, 0.8333, 0.3404], ["H", 0.5, 0.3333, 0.3404], ["H", 0.6667, 0.6667, 0.3404], ["H", 0.8333, 0.0, 0.3404], ["H", 0.6667, 0.1667, 0.3404], ["H", 0.8333, 0.5, 0.3404], ["H", 0.0, 0.8333, 0.3404], ["H", 0.0, 0.3333, 0.3404], ["Si", 0.0041, 0.503, 0.9998], ["Si", 0.1662, 0.8312, 0.001], ["Si", 0.0019, 0.9977, 0.0021], ["Si", 0.1718, 0.3309, 0.9994], ["Si", 0.333, 0.6645, 0.9999], ["Si", 0.3346, 0.1641, 0.9994], ["Si", 0.5057, 0.5084, 0.9975], ["Si", 0.6717, 0.836, 0.0005], ["Si", 0.4978, 0.9988, 0.9998], ["Si", 0.6773, 0.328, 0.9956], ["Si", 0.8339, 0.6679, 0.9999], ["Si", 0.8408, 0.1651, 0.0013], ["C", 0.1688, 0.6675, 0.0142], ["C", 0.3327, 0.9993, 0.0143], ["C", 0.1693, 0.1643, 0.0141], ["C", 0.3361, 0.4988, 0.0131], ["C", 0.5022, 0.8331, 0.0128], ["C", 0.5062, 0.3344, 0.0091], ["C", 0.6694, 0.6687, 0.014], ["C", 0.8375, 0.9995, 0.0147], ["C", 0.6704, 0.1637, 0.0128], ["C", 0.8338, 0.4989, 0.0122], ["C", 0.001, 0.8319, 0.0143], ["C", 0.005, 0.3351, 0.0131], ["Si", 0.1669, 0.6668, 0.0549], ["Si", 0.3328, 0.9998, 0.055], ["Si", 0.1673, 0.1661, 0.055], ["Si", 0.3338, 0.4996, 0.0542], ["Si", 0.5003, 0.8331, 0.0543], ["Si", 0.5018, 0.3338, 0.0531], ["Si", 0.6666, 0.6667, 0.0547], ["Si", 0.8338, 0.9997, 0.0554], ["Si", 0.6672, 0.1665, 0.0542], ["Si", 0.8324, 0.4992, 0.0539], ["Si", 0.0001, 0.8329, 0.0552], ["Si", 0.0012, 0.3342, 0.0545], ["C", 0.1667, 0.5, 0.0684], ["C", 0.3333, 0.8333, 0.0684], ["C", 0.1667, 1.0, 0.0684], ["C", 0.3333, 0.3333, 0.0684], ["C", 0.5, 0.6667, 0.0684], ["C", 0.5, 0.1667, 0.0684], ["C", 0.6667, 0.5, 0.0684], ["C", 0.8333, 0.8333, 0.0684], ["C", 0.6667, 1.0, 0.0684], ["C", 0.8333, 0.3333, 0.0684], ["C", 0.0, 0.6667, 0.0684], ["C", 0.0, 0.1667, 0.0684], ["Si", 0.1667, 0.5, 0.1097], ["Si", 0.3333, 0.8333, 0.1097], ["Si", 0.1667, 1.0, 0.1097], ["Si", 0.3333, 0.3333, 0.1097], ["Si", 0.5, 0.6667, 0.1097], ["Si", 0.5, 0.1667, 0.1097], ["Si", 0.6667, 0.5, 0.1097], ["Si", 0.8333, 0.8333, 0.1097], ["Si", 0.6667, 1.0, 0.1097], ["Si", 0.8333, 0.3333, 0.1097], ["Si", 0.0, 0.6667, 0.1097], ["Si", 0.0, 0.1667, 0.1097], ["C", 0.1667, 0.6667, 0.1234], ["C", 0.3333, 0.0, 0.1234], ["C", 0.1667, 0.1667, 0.1234], ["C", 0.3333, 0.5, 0.1234], ["C", 0.5, 0.8333, 0.1234], ["C", 0.5, 0.3333, 0.1234], ["C", 0.6667, 0.6667, 0.1234], ["C", 0.8333, 0.0, 0.1234], ["C", 0.6667, 0.1667, 0.1234], ["C", 0.8333, 0.5, 0.1234], ["C", 0.0, 0.8333, 0.1234], ["C", 0.0, 0.3333, 0.1234], ["Si", 0.1667, 0.6667, 0.1645], ["Si", 0.3333, 0.0, 0.1645], ["Si", 0.1667, 0.1667, 0.1645], ["Si", 0.3333, 0.5, 0.1645], ["Si", 0.5, 0.8333, 0.1645], ["Si", 0.5, 0.3333, 0.1645], ["Si", 0.6667, 0.6667, 0.1645], ["Si", 0.8333, 0.0, 0.1645], ["Si", 0.6667, 0.1667, 0.1645], ["Si", 0.8333, 0.5, 0.1645], ["Si", 0.0, 0.8333, 0.1645], ["Si", 0.0, 0.3333, 0.1645], ["C", 1.0, 0.5, 0.1781], ["C", 0.1667, 0.8333, 0.1781], ["C", 0.0, 0.0, 0.1781], ["C", 0.1667, 0.3333, 0.1781], ["C", 0.3333, 0.6667, 0.1781], ["C", 0.3333, 0.1667, 0.1781], ["C", 0.5, 0.5, 0.1781], ["C", 0.6667, 0.8333, 0.1781], ["C", 0.5, 1.0, 0.1781], ["C", 0.6667, 0.3333, 0.1781], ["C", 0.8333, 0.6667, 0.1781], ["C", 0.8333, 0.1667, 0.1781], ["Si", 1.0, 0.5, 0.2193], ["Si", 0.1667, 0.8333, 0.2193], ["Si", 0.0, 0.0, 0.2193], ["Si", 0.1667, 0.3333, 0.2193], ["Si", 0.3333, 0.6667, 0.2193], ["Si", 0.3333, 0.1667, 0.2193], ["Si", 0.5, 0.5, 0.2193], ["Si", 0.6667, 0.8333, 0.2193], ["Si", 0.5, 1.0, 0.2193], ["Si", 0.6667, 0.3333, 0.2193], ["Si", 0.8333, 0.6667, 0.2193], ["Si", 0.8333, 0.1667, 0.2193], ["C", 0.1667, 0.6667, 0.233], ["C", 0.3333, 0.0, 0.233], ["C", 0.1667, 0.1667, 0.233], ["C", 0.3333, 0.5, 0.233], ["C", 0.5, 0.8333, 0.233], ["C", 0.5, 0.3333, 0.233], ["C", 0.6667, 0.6667, 0.233], ["C", 0.8333, 0.0, 0.233], ["C", 0.6667, 0.1667, 0.233], ["C", 0.8333, 0.5, 0.233], ["C", 0.0, 0.8333, 0.233], ["C", 0.0, 0.3333, 0.233], ["H", 0.1667, 0.6667, 0.2563], ["H", 0.3333, 0.0, 0.2563], ["H", 0.1667, 0.1667, 0.2563], ["H", 0.3333, 0.5, 0.2563], ["H", 0.5, 0.8333, 0.2563], ["H", 0.5, 0.3333, 0.2563], ["H", 0.6667, 0.6667, 0.2563], ["H", 0.8333, 0.0, 0.2563], ["H", 0.6667, 0.1667, 0.2563], ["H", 0.8333, 0.5, 0.2563], ["H", 0.0, 0.8333, 0.2563], ["H", 0.0, 0.3333, 0.2563], ["O", 0.1843, 0.8537, 0.6349], ["Nd", 0.047, 0.7653, 0.6863], ["O", 0.5237, 0.5489, 0.963], ["O", 0.2713, 0.2469, 0.7109], ["O", 0.8583, 0.1528, 0.9653], ["O", 0.02, 0.3102, 0.742], ["Al", 0.6119, 0.2736, 0.7653], ["O", 0.1861, 0.6283, 0.9115], ["O", 0.2682, 0.5817, 0.8309], ["O", 0.0009, 0.9962, 0.9641], ["Al", 0.6478, 0.6947, 0.9403], ["O", 0.6854, 0.3981, 0.7966], ["Al", 0.2602, 0.4102, 0.8383], ["O", 0.849, 0.7602, 0.8113], ["O", 0.353, 0.0437, 0.8571], ["Al", 0.3628, 0.9665, 0.8241], ["Al", 0.04, 0.4232, 0.71], ["O", 0.4929, 0.0033, 0.6325], ["Al", 0.1011, 0.3374, 0.9036], ["Al", 0.1502, 0.4311, 0.7699], ["Al", 0.8933, 0.6743, 0.8393], ["O", 0.4506, 0.1687, 0.7427], ["O", 0.9536, 0.5496, 0.8267], ["O", 0.3202, 0.641, 0.6342], ["O", 0.7609, 0.959, 0.8321], ["O", 0.9811, 0.5083, 0.6334], ["O", 0.1917, 0.3471, 0.7985], ["O", 0.0847, 0.6059, 0.7173], ["O", 0.9553, 0.1428, 0.6858], ["Al", 0.1421, 0.6238, 0.8162], ["O", 0.1585, 0.9713, 0.9204], ["O", 0.1561, 0.8386, 0.9645], ["O", 0.3371, 0.1582, 0.632], ["O", 0.2936, 0.458, 0.9138], ["Nd", 0.5479, 0.901, 0.763], ["O", 0.6042, 0.7384, 0.7814], ["Al", 0.015, 0.5447, 0.9288], ["Al", 0.8226, 0.3651, 0.8139], ["Al", 0.8418, 0.9988, 0.9406], ["O", 0.5543, 0.2714, 0.6885], ["O", 0.3095, 0.1385, 0.9627], ["O", 0.2948, 0.8721, 0.7554], ["Al", 0.65, 0.0015, 0.6466], ["O", 0.4732, 0.0034, 0.9654], ["Al", 0.7943, 0.1268, 0.7004], ["O", 0.7098, 0.2235, 0.8389], ["O", 0.9076, 0.0472, 0.7785], ["O", 0.8212, 0.6537, 0.6321], ["Al", 0.5499, 0.9231, 0.9074], ["Al", 0.0017, 0.1685, 0.6496], ["O", 0.8086, 0.5405, 0.6813], ["Al", 0.8915, 0.9505, 0.8111], ["Nd", 0.1625, 0.1063, 0.8723], ["Al", 0.9918, 0.8231, 0.942], ["O", 0.703, 0.4238, 0.7402], ["O", 0.6786, 0.1533, 0.7693], ["Al", 0.3208, 0.9832, 0.9448], ["O", 0.3994, 0.2841, 0.8909], ["Al", 0.8618, 0.1832, 0.7664], ["O", 0.7075, 0.309, 0.9605], ["O", 0.846, 0.3168, 0.7006], ["Al", 0.3363, 0.0158, 0.6499], ["Nd", 0.5271, 0.3037, 0.849], ["O", 0.9902, 0.7572, 0.7489], ["Al", 0.4479, 0.4654, 0.8956], ["Al", 0.3146, 0.042, 0.7657], ["Al", 0.7936, 0.2331, 0.9397], ["Nd", 0.0113, 0.0465, 0.7301], ["Al", 0.3091, 0.4297, 0.7119], ["O", 0.405, 0.1041, 0.7986], ["O", 0.4785, 0.508, 0.6333], ["O", 0.0642, 0.0444, 0.8254], ["Nd", 0.7588, 0.636, 0.7683], ["O", 0.9465, 0.3594, 0.9163], ["O", 0.7246, 0.0595, 0.9204], ["O", 0.5559, 0.9173, 0.869], ["O", 0.1766, 0.3045, 0.9647], ["Nd", 0.1997, 0.8164, 0.883], ["O", 0.1816, 0.0908, 0.7682], ["Al", 0.1887, 0.1789, 0.8018], ["O", 0.1599, 0.328, 0.6337], ["O", 0.1404, 0.5957, 0.778], ["O", 0.6751, 0.3378, 0.631], ["O", 0.5153, 0.7489, 0.9197], ["O", 0.3128, 0.2689, 0.8313], ["O", 0.2022, 0.8, 0.8278], ["O", 0.8269, 0.1495, 0.6326], ["O", 0.9326, 0.327, 0.7924], ["O", 0.6417, 0.9981, 0.6829], ["O", 0.6988, 0.8534, 0.9644], ["O", 0.3932, 0.9378, 0.9139], ["Nd", 0.5373, 0.7276, 0.8325], ["O", 0.9529, 0.6631, 0.9164], ["Al", 0.1259, 0.7075, 0.7509], ["O", 0.9732, 0.8006, 0.8684], ["Al", 0.1602, 0.1511, 0.9461], ["O", 0.4473, 0.5476, 0.6867], ["O", 0.5063, 0.9291, 0.8141], ["O", 0.3191, 0.6595, 0.9653], ["O", 0.6605, 0.8495, 0.6326], ["O", 0.8379, 0.8382, 0.9206], ["Al", 0.7193, 0.3827, 0.7039], ["Al", 0.8178, 0.4911, 0.6452], ["Al", 0.3915, 0.1793, 0.706], ["O", 0.2862, 0.0042, 0.687], ["O", 0.007, 0.5111, 0.9649], ["O", 0.2961, 0.5013, 0.7446], ["O", 0.8403, 0.6941, 0.9647], ["O", 0.7448, 0.5561, 0.8611], ["O", 0.8889, 0.8358, 0.6971], ["Al", 0.3336, 0.6264, 0.9299], ["O", 0.7832, 0.049, 0.7342], ["O", 0.6303, 0.5831, 0.9089], ["Nd", 0.6772, 0.6902, 0.6685], ["O", 0.1785, 0.4361, 0.6865], ["Al", 0.3165, 0.4983, 0.6551], ["Al", 0.8144, 0.6755, 0.8935], ["Al", 0.6565, 0.0388, 0.8406], ["O", 0.9981, 0.0203, 0.6325], ["O", 0.0501, 0.1578, 0.9168], ["O", 0.4423, 0.5135, 0.8579], ["O", 0.1293, 0.3152, 0.8666]]}, "definitions": "The barrier for holes is the channel's valence edge less the insulator's, and that for electrons is the insulator's conduction edge less the channel's. By our own rule, the glass's valence edge passes over one filled level for every 20 anions, which in oxides usually puts it 0.2 to 0.7 eV under the highest, and with nitrogen can put it further. Its conduction edge passes over up to as many empty levels that are spread over fewer than ten atoms.", "run_times": ["r²SCAN and HSE06 on the channel's crystal in our DFT code (8 atoms): 8 s on 16 vCPUs (Intel Xeon).", "melt, quench and vibrations of the glass with PET-MAD, 6 runs (115 atoms): 941 to 2,839 s each on 4 vCPUs (AMD EPYC, Intel Xeon).", "r²SCAN relaxation of the glass in our DFT code, 6 runs (115 atoms): 229 to 498 s each on 16 vCPUs (AMD EPYC, Intel Xeon).", "levels of the glass in our DFT code, once with HSE06 and twice with dielectric-dependent PBE0, 6 runs (115 atoms): 176 to 435 s each on 16 vCPUs (AMD EPYC, Intel Xeon).", "melt and quench of the insulator on the channel with PET-MAD, 10 runs (290 atoms): 1,314 to 1,888 s each on 16 vCPUs (AMD EPYC).", "r²SCAN relaxation of the stack in our DFT code, 10 runs (386 atoms): 191 to 521 s each on 16 vCPUs (AMD EPYC)."]}